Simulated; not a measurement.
{"formula": "LaCeSi3", "space_group": "Cmcm", "property": "plasma frequency and Fermi velocity", "method": {"name": "r²SCAN", "program": "The DFT code and BoltzTraP2 26.3.1", "known_error": "In our tests on 28 metals, its plasma frequencies missed the measured ones by 13% in the median and were mostly too high, most of all in the magnets Fe and FeSn, at 1.7 and 2.6 times the measured."}, "notes": ["BoltzTraP2 interpolated the bands from 7717 irreducible k-points. The sums over the Fermi surface are at 300 K, without spin–orbit coupling. The plasma frequency is Drude's, unscreened. All electrons are taken to have one mean free path λ, which isn't calculated. Correlations that make electrons heavier are left out.", "These are the figures of the magnetic order that is given, and can change much with that order.", "Where Ce's 4f states lie at the Fermi level, their correlation can make the real velocity and plasma frequency far lower.", "The remaining notes are on the crystal's structure and ground state.", "r²SCAN leaves the 4f electron of trivalent Ce at the Fermi level, which can make an insulator a metal. A partly filled 4f shell has several states in r²SCAN, and a calculation can end in one that is up to 0.1 eV per atom above the lowest.", "r²SCAN can give a metal moments that are too large, or that the real one lacks, and can choose the wrong order."], "structure": {"cell": {"a": 4.474, "b": 25.102, "c": 4.026}, "sites": [["La", "4c", 0, 0.0691, 0.25], ["Ce", "4c", 0, 0.7987, 0.25], ["Si", "4c", 0, 0.3806, 0.25], ["Si", "4c", 0, 0.4754, 0.25], ["Si", "4c", 0, 0.6748, 0.25]], "relaxed_in": "r²SCAN", "starting_structure": "a calculated one from the Alexandria database"}, "values": {"plasma_frequency_eV": 2.28, "rms_fermi_velocity_1e5_m_per_s": 3.0, "resistivity_times_mean_free_path_1e-16_ohm_m2": 31.0, "lowest_plasma_frequency_eV": 1.86, "highest_plasma_frequency_eV": 2.93, "resistivity_times_mean_free_path_along_best_axis_1e-16_ohm_m2": 20.0, "resistivity_times_mean_free_path_along_worst_axis_1e-16_ohm_m2": 46.2}, "ground_state": {"method": "r²SCAN", "program": "dft", "energy_above_hull_meV_per_atom": 16, "magnetic_order": "antiferromagnetic"}, "notes_on_the_results": {"notes": ["The plasma frequency is 2.93 eV along c, 1.89 along a and 1.86 along b, with a root mean square of 2.28. On their own k-mesh, these sums have 0.50 states per eV and atom at the Fermi level.", "The resistivity times λ is 20.0 × 10⁻¹⁶ Ω m² along c, 39.5 along a and 46.2 along b, with a harmonic mean of 31.0."]}, "run_times": {"this_property": ["r²SCAN single point with band energies, 29 runs (20 atoms, 240 k-points, spin-polarised): from 79 s (bands at 64 k-points) to 4.1 min (bands at 543 k-points) on 16 vCPUs (Intel Xeon), summing to 84 min.", "BoltzTraP2, band interpolation and Boltzmann transport, 5 runs (20 atoms, 30 bands): from 5 s (64 irreducible k-points) to 44 s (2,714 irreducible k-points) on 4 vCPUs (AMD EPYC), summing to 76 s.", "BoltzTraP2, band interpolation and Boltzmann transport (20 atoms, 30 bands, 7,717 irreducible k-points): 2.7 min on 32 vCPUs (AMD EPYC).", "Together these used 24 vCPU-hours."]}}